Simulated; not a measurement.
{"formula": "Nb2PS10", "space_group": "P2_12_12", "property": "point defect", "of": {"defect": "Nb vacancy", "site": ["Nb", "4c", 0.2093, 0.748, 0.4314]}, "method": {"name": "HSE06 supercell at one k-point, with the atoms held where r²SCAN+rVV10 left them after a search in PBEsol, and corrected for its size", "program": "VASP 6.6.1, with our DFT code for the band gap and the permittivities, and pydefect 0.10.1 for the correction", "known_error": "This sort of defect wasn't checked systematically, but donors' levels deeper than 0.1 eV were 0.3 eV from measured ones on average, and anion vacancies' 0.5 eV."}, "notes": ["Charges from +3 to −3 were calculated, in a supercell of 104 atoms whose images lie 14.4 Å apart. There, at one mean-value k-point, away from Γ, VASP relaxed 19 defect structures with PBEsol, and then, with r²SCAN+rVV10, the best at each charge that the defect held. A relaxation stops, often at its first step in the second functional, once it is predicted to gain under 4 meV more in the first or 8 meV in the second, and that gain is counted. One that runs out of steps may have up to 50 meV left. The size correction (after Kumagai and Oba) uses a static permittivity of 4.8 to 7.5 by axis. Of two sites it is on the one that is lowest at a charge of +1, by 0.06 eV in PBEsol. Its other charges were started only there, and on another site its levels may differ.", "Each charge's spin was chosen at a k-point that splits degenerate levels, and in PBEsol unless another came close there, so a higher one may be the true one.", "The remaining notes are on the crystal's structure and ground state.", "The gap in r²SCAN+rVV10 is typically 20 to 30% too narrow, by our tests."], "caution": "Some of these results are doubtful; see the notes after them.", "values": {"host_band_gap_eV": 2.36, "stable_charges": [0, -1, -2], "further_charges_may_be_stable": true, "transition_levels": [{"charges": "0/-1", "above_valence_band_eV": 0.82, "below_conduction_band_eV": 1.54}, {"charges": "-1/-2", "above_valence_band_eV": 1.79, "below_conduction_band_eV": 0.57}]}, "structure": {"cell": {"a": 12.991, "b": 13.84, "c": 7.195}, "sites": [["Nb", "4c", 0.0827, 0.2457, 0.4394], ["Nb", "4c", 0.2093, 0.748, 0.4314], ["P", "4c", 0.0571, 0.6539, 0.1226], ["S", "4c", 0.0601, 0.6187, 0.3997], ["S", "4c", 0.0663, 0.8128, 0.6464], ["S", "4c", 0.0655, 0.8765, 0.3901], ["S", "4c", 0.0716, 0.5327, 0.9455], ["S", "4c", 0.0736, 0.2718, 0.0804], ["S", "4c", 0.1508, 0.357, 0.6815], ["S", "4c", 0.1704, 0.1074, 0.596], ["S", "4c", 0.1902, 0.7238, 0.0713], ["S", "4c", 0.2001, 0.3869, 0.4196], ["S", "4c", 0.2211, 0.1325, 0.3328]], "relaxed_in": "r²SCAN+rVV10", "starting_structure": "a measured one from the Crystallography Open Database"}, "ground_state": {"method": "r²SCAN+rVV10", "program": "our DFT code", "energy_above_hull_meV_per_atom": 0, "magnetic_order": "none"}, "notes_on_the_results": {"notes": ["VASP then ran HSE06 on five of the defect's structures and on the perfect cell, with the atoms held. Those are the states that were stable in r²SCAN or might become so, and the hybrid hasn't tested any other charge. The valence-band top is the perfect cell's highest level, moved by r²SCAN's step from its k-point to the true top, and the gap of 2.4 eV is HSE06's by our DFT code.", "A carrier is widely spread in the hybrid. In so small a cell its exchange with itself and the size correction then make its level too deep, so that isn't settled.", "A charge of +1 isn't counted, since its last carriers are probably the band's own, which only so small a cell holds near the defect.", "As the Fermi level rises through the gap, the defect's charge seems to go from +1 to 0, then −1, then −2. (+1/0) isn't settled, and came out 0.06 eV above the valence-band top and 2.30 eV below the conduction-band bottom. (0/−1) lies 0.82 eV above the valence-band top and 1.54 eV below the conduction-band bottom. (−1/−2) lies 1.79 eV above the valence-band top and 0.57 eV below the conduction-band bottom.", "Counting from the valence-band top, the study from r²SCAN+rVV10's energies, in the same gap, has (0/−1) at 0.76 eV; (−1/−2) at 1.77 eV.", "At a charge of +1, its 8 nearest S (at first 2.50 to 2.65 Å away) move by up to 0.4 Å outwards and 0.5 Å inwards, and its nearest Nb (at first 2.86 Å away) moves about 0.4 Å outwards. At a charge of 0, with one unpaired electron and 73% of the atoms' spin on two S, its 8 nearest S (at first 2.50 to 2.65 Å away) move by up to 0.4 Å outwards and 0.5 Å inwards, and its nearest Nb (at first 2.86 Å away) moves about 0.35 Å outwards. At a charge of −1, with two unpaired electrons and 83% of the atoms' spin on six S, its 8 nearest S (at first 2.50 to 2.65 Å away) move by up to 0.5 Å outwards and 0.3 Å inwards, and its nearest Nb (at first 2.86 Å away) moves about 0.05 Å outwards. At a charge of −2, with one unpaired electron and 72% of the atoms' spin on two S, its 8 nearest S (at first 2.50 to 2.65 Å away) move by up to 0.4 Å outwards and 0.4 Å inwards, and its nearest Nb (at first 2.86 Å away) moves about 0.05 Å inwards.", "At a charge of +1 a carrier has a wide orbital, which in so small a cell gains up to 0.05 eV too much by exchange with itself, so it may be bound that much less.", "The study in r²SCAN has these doubts, which the hybrid hasn't tested. Two or more of the vacancy's holes can bond the anions around it in many ways, and the search began from few of those. In our tests on cations' vacancies a wider one lowered some states by over 1 eV, and changed the stable charges of 25 of 38, mostly by adding a positive one low in the gap. So at the charges that hold that many holes the energy may be too high, and a stable charge or a level may be missing or wrong."]}, "run_times": {"this_property": ["Our DFT code, r²SCAN single point (52 atoms, 8 k-points): 29 s on 4 vCPUs (Intel Xeon 6975P-C).", "Our DFT code, r²SCAN single point (52 atoms, 32 k-points): 21 s on 16 vCPUs (AMD EPYC).", "Our DFT code, r²SCAN single point with band energies, 2 runs (52 atoms, 8 k-points): 4 s (bands at 36 k-points) and 5 s (bands at 52 k-points) on one H100 GPU.", "Our DFT code, r²SCAN single point with band energies, 4 runs (52 atoms): from 34 s (16 k-points, bands at 4 k-points) to 1.9 min (8 k-points, bands at 8 k-points) on 4 vCPUs, summing to 4.8 min.", "Our DFT code, HSE06 single point with band energies (52 atoms, 4 k-points, bands at 3 k-points): 6.0 min on 32 vCPUs (AMD EPYC).", "Our DFT code, r²SCAN DFPT Γ-point phonons, permittivity and Born charges with their ground state (52 atoms, 16 k-points, further k-points of its own for the field's response): 8.5 min on 16 vCPUs (AMD EPYC).", "pydefect, finite-size charge corrections, 23 runs: 2 to 4 s each on 4 vCPUs, summing to 65 s.", "Its runs, timed or not, include those on the perfect crystal, and the semilocal search for the defect's structures."]}}